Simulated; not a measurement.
{"series": "Core levels after adsorption of the radicals CH3, NH2, OH and F on Mo(110), with half a layer of O in threefold hollows (2×1)", "what_changes": "the element", "about": "These values are gathered from the members' own records, and the series may have further members that aren't given here. A pair of members is compared in the methods that have both. The methods disagree on it if two put it in opposite orders, each by more than any stated margin, and it's otherwise too close to tell if one is within that margin. Signs are counted likewise. A percentage is null where the mean size is within the margin. Agreement between methods doesn't show that they're right.", "quantities": [{"quantity": "shift from the substrate's own line, of a surface atom that the species has changed, in eV", "methods_and_checks": ["Plane-wave PAW DFT in VASP 6.6.1, as the difference of total energies with and without a core hole, corrected on a surface for the hole's periodic images. Each functional takes the same structure, which r²SCAN+rVV10 in our DFT code relaxed, mostly from a learned potential's proposal. Each element's binding energies are tied to one measured line, so the functionals' agreement on their size shows little, and it's their changes between members that test them. The runs have a frozen core, and on our test molecules r²SCAN's 2p shifts of Al, Si, P and S were on average 6 to 7% larger than all-electron PySCF's, by up to 0.6 eV, and some metals' were off by as large a share or more. A small shift whose initial- and final-state parts nearly cancel can be off by a larger one. A member with unlike atoms of an element gives the sort that its note names. Unless the quantity names an element, that atom can be of another element from one member to the next, as the one that binds comes first. Outside metals each face has its own zero, its vacuum level, so a change of binding energy between faces includes that of their potentials, and spectra wouldn't show it as it stands. Members can differ in their site and coverage, and their own records have the known errors."], "members": [{"member": "NH2", "note": "3d5/2 of surface Mo bonded to O and 10 Mo, and to N of the species", "r²SCAN": 0.25, "RPBE": 0.2, "PBEsol": 0.19}, {"member": "OH", "note": "3d5/2 of surface Mo bonded to O and 10 Mo, and to O of the species", "r²SCAN": 0.25, "RPBE": 0.2, "PBEsol": 0.2}, {"member": "F", "note": "3d5/2 of surface Mo bonded to O and 10 Mo, and to F of the species; its sort is unchecked against measurements", "r²SCAN": 0.24, "RPBE": 0.19, "PBEsol": 0.2}], "agreement": {"margin": 0.1, "all methods": {"on_each_member's_sign": {"agree": 3, "disagree": 0}, "on_each_pair's_order": {"agree": 0, "disagree": 0, "too_close_to_tell": 3}}, "RPBE against r²SCAN": {"on_each_member's_sign": {"agree": 3, "disagree": 0}, "on_each_pair's_order": {"agree": 0, "disagree": 0, "too_close_to_tell": 3}, "mean_difference": -0.05, "mean_absolute_difference_as_percent_of_the_mean_size": 20.3, "mean_absolute_difference_in_changes_between_members_as_percent_of_their_mean_size": null}, "PBEsol against r²SCAN": {"on_each_member's_sign": {"agree": 3, "disagree": 0}, "on_each_pair's_order": {"agree": 0, "disagree": 0, "too_close_to_tell": 3}, "mean_difference": -0.05, "mean_absolute_difference_as_percent_of_the_mean_size": 20.3, "mean_absolute_difference_in_changes_between_members_as_percent_of_their_mean_size": null}}}]}